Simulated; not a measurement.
{"formula": "SrCaMgSbAs", "space_group": "Cmc2_1", "property": "large polarons", "method": {"name": "r²SCAN+rVV10, by Fröhlich's model and Feynman's solution of it, from the band masses, the Born charges and the vibrations at Γ, with the response to a field in r²SCAN", "program": "dft", "known_error": "In our tests on six simple semiconductors and halides, the electrons' coupling lay within 20% of the value that follows from measurements in five (listed by Devreese, arXiv:cond-mat/0004497) and was half of it in CuCl (whose measured phonon we took from memory), and holes, edges of d or f bands and compounds of Pb, Bi or Po weren't tested."}, "notes": ["Spin–orbit coupling is left out. Where an edge is made of the levels of Sb or As, other than s levels, it can change that carrier's mass severalfold, and the other values change with the mass.", "Masses are in electron masses, at the polar phonons' energy from each band edge, and α is the Fröhlich coupling. The model leaves out short-range forces, which can trap a carrier whatever its α.", "Here k is in the reciprocal vectors of the cell that is given.", "The remaining notes are on the crystal's structure and ground state.", "Without spin–orbit coupling, a narrow gap in r²SCAN+rVV10 of a compound of Sb, Te, Hg or Tl can be too wide as well as too narrow."], "caution": "Some of these results are doubtful; see the notes after them.", "structure": {"cell": {"a": 4.539, "b": 17.746, "c": 7.073}, "sites": [["Sr", "4a", 0, 0.1913, 0], ["Ca", "4a", 0, 0.0207, 0.2808], ["Mg", "4a", 0, 0.4074, 0.1216], ["Sb", "4a", 0, 0.1713, 0.5107], ["As", "4a", 0, 0.4444, 0.4954]], "relaxed_in": "r²SCAN+rVV10", "starting_structure": "a calculated one from the Open Quantum Materials Database"}, "values": {"electron_frohlich_coupling": 0.885, "electron_polaron_binding_meV": 21, "electron_polaron_mass_m_e": 0.4, "hole_frohlich_coupling": 0.881, "hole_polaron_binding_meV": 21, "hole_polaron_mass_m_e": 0.42, "mean_longitudinal_polar_phonon_meV": 24}, "ground_state": {"method": "r²SCAN+rVV10", "program": "dft", "energy_above_hull_meV_per_atom": 0, "magnetic_order": "none"}, "notes_on_the_results": {"notes": ["ε∞ is 8.32 and ε₀ is 15.7, and 1/ε∞ − 1/ε₀, as a mean over directions, is 0.0566. The longitudinal polar modes that screen most lie between 12 and 35 meV.", "Electrons, at the zone-boundary point k = (0, 1, 0): the conductivity mass is 0.33, and α uses ⟨√m⟩² = 0.41. Summed over the polar modes, α is 0.88, and with a mean phonon of 24 meV the length √(ħ/2mω) is 19.9 Å. The polaron is bound by 21.0 meV, and its mass is 0.40. With the band's anisotropy, the coupling is taken to add to the polaron's mass as α = 1.09 would in a round band. By direction and band, the masses run from about 0.15 to 0.87 or more, so one mass stands for them only roughly.", "Holes, at Γ: the conductivity mass is 0.33, and α uses ⟨√m⟩² = 0.43. Summed over the polar modes, α is 0.88, and with a mean phonon of 24 meV the length √(ħ/2mω) is 19.3 Å. The polaron is bound by 21.4 meV, and its mass is 0.42. With the band's anisotropy, the coupling is taken to add to the polaron's mass as α = 1.24 would in a round band. By direction and band, the masses run from about 0.14 to 1.4 or more, so one mass stands for them only roughly.", "With so narrow a calculated gap, ε∞ and a light band's mass can be far off, and the polarons' values with them."]}, "run_times": {"this_property": ["r²SCAN+rVV10 finite-difference Γ-point phonons with their ground state (10 atoms, 120 k-points): 89 s on 16 vCPUs (AMD EPYC).", "r²SCAN DFPT permittivity and Born charges with their ground state (10 atoms, 120 k-points, 360-point k-mesh for the density and further k-points of its own for the field's response): 71 s on 16 vCPUs (AMD EPYC).", "r²SCAN+rVV10 single point with band energies, 2 runs (10 atoms, 120 k-points, bands at 56 k-points): 11 to 12 s each on 16 vCPUs (AMD EPYC).", "Together these used 49 vCPU-minutes."]}}